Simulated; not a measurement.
{"formula": "Ag5SbO4", "space_group": "C2/m", "property": "plasma frequency and Fermi velocity", "method": {"name": "r²SCAN", "program": "The DFT code and BoltzTraP2 26.3.1", "known_error": "In our tests on 28 metals, its plasma frequencies missed the measured ones by 13% in the median and were mostly too high, most of all in the magnets Fe and FeSn, at 1.7 and 2.6 times the measured."}, "notes": ["BoltzTraP2 interpolated the bands from 414 irreducible k-points. The sums over the Fermi surface are at 300 K, without spin–orbit coupling. The plasma frequency is Drude's, unscreened. All electrons are taken to have one mean free path λ, which isn't calculated. Correlations that make electrons heavier are left out."], "structure": {"cell": {"a": 13.244, "b": 3.09, "c": 7.082, "beta": 101.91}, "sites": [["Ag", "2a", 0, 0, 0], ["Ag", "4i", 0.3171, 0, 0.7185], ["Ag", "4i", 0.3239, 0, 0.1195], ["Sb", "2c", 0, 0, 0.5], ["O", "4i", 0.1475, 0, 0.5192], ["O", "4i", 0.4878, 0, 0.3052]], "relaxed_in": "r²SCAN", "starting_structure": "a calculated one from the Alexandria database"}, "values": {"plasma_frequency_eV": 2.91, "rms_fermi_velocity_1e5_m_per_s": 6.11, "resistivity_times_mean_free_path_1e-16_ohm_m2": 36.4, "lowest_plasma_frequency_eV": 1.7, "highest_plasma_frequency_eV": 4.02, "resistivity_times_mean_free_path_along_best_axis_1e-16_ohm_m2": 19.8, "resistivity_times_mean_free_path_along_worst_axis_1e-16_ohm_m2": 103}, "ground_state": {"method": "r²SCAN", "program": "dft", "energy_above_hull_meV_per_atom": 77, "magnetic_order": "none"}, "notes_on_the_results": {"notes": ["The plasma frequency is 4.02 eV along b, 2.50 at 5° from [10−1] and 1.70 at 20° from the normal to the ab plane, with a root mean square of 2.91. On their own k-mesh, these sums have 0.12 states per eV and atom at the Fermi level.", "The resistivity times λ is 19.8 × 10⁻¹⁶ Ω m² along b, 45.0 at 17° from a and 103 at 17° from the normal to the ab plane, with a harmonic mean of 36.4."]}, "run_times": {"this_property": ["r²SCAN single point with band energies, 3 runs (10 atoms, 360 k-points): from 11 s (bands at 148 k-points) to 13 s (bands at 320 k-points) on 16 vCPUs (AMD EPYC), summing to 37 s.", "BoltzTraP2, band interpolation and Boltzmann transport, 2 runs (10 atoms, 2 bands): 2 s (148 irreducible k-points) and 2 s (414 irreducible k-points) on 4 vCPUs (AMD EPYC).", "Together these used 10 vCPU-minutes."]}}